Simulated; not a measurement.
{"formula": "RbBi5Te8", "space_group": "C2/m", "property": "relaxed structure and formation energy", "method": {"name": "r²SCAN+rVV10", "program": "dft"}, "notes": ["A learned potential took the relaxation's first steps, and DFT finished it. No distortion of lower symmetry was looked for, except any that an order of spins or orbitals brings, so the crystal may be unstable against one.", "The values with spin–orbit coupling rest on a further run, with no atom moved. All the others leave it out. In our tests on four compounds of Pb, formation energies lay 0.12 eV per atom below measured enthalpies on average without the coupling, and 0.03 below with it.", "The hull is built from a list of measured and predicted phases of these elements, in the same method. Most of those were relaxed by a learned potential and then loosely by DFT, which in a few left the potential's cell as it was.", "Without spin–orbit coupling, which lowers free atoms of Tl, Pb, Bi and Po, the cohesive energy is too high.", "A label such as Bi1 counts that element's sites, in the structure's order.", "The formation energy is relative to bcc Rb, rhombohedral Bi and trigonal Te.", "Our list of phases has no other structure of this formula, so none was compared.", "Its two gaps alone don't show whether spin–orbit coupling has inverted the bands.", "Without spin–orbit coupling, the gap in r²SCAN+rVV10 of a compound of Pb, Bi or Po can be far wider than the real one, as it is in PbTe and Bi₂Te₃.", "With spin–orbit coupling a gap in r²SCAN+rVV10 is usually too narrow, unless the bands are inverted, so it needn't be nearer the real one than the gap without."], "structure": {"cell": {"a": 22.764, "b": 4.426, "c": 10.767, "beta": 103.05}, "sites": [["Rb", "2a", 0, 0, 0], ["Bi", "2d", 0, 0.5, 0.5], ["Bi", "4i", 0.1543, 0, 0.4658], ["Bi", "4i", 0.2032, 0, 0.8471], ["Te", "4i", 0.0724, 0, 0.6706], ["Te", "4i", 0.2666, 0, 0.3453], ["Te", "4i", 0.3369, 0, 0.9917], ["Te", "4i", 0.4176, 0, 0.6983]], "relaxed_in": "r²SCAN+rVV10", "before_relaxation": {"source": "a guess, made by putting other elements into a known structure and scaling its cell", "space_group": "C2/m", "cell": {"a": 23.129, "b": 4.47, "c": 10.993, "beta": 103.27}, "sites": [["Rb", "2a", 0, 0, 0], ["Bi", "2d", 0, 0.5, 0.5], ["Bi", "4i", 0.1548, 0, 0.4697], ["Bi", "4i", 0.2047, 0, 0.8435], ["Te", "4i", 0.0736, 0, 0.6651], ["Te", "4i", 0.2661, 0, 0.3463], ["Te", "4i", 0.3343, 0, 0.9975], ["Te", "4i", 0.4168, 0, 0.6905]]}}, "values": {"formation_energy_eV_per_atom": -0.368, "energy_above_hull_meV_per_atom": 34, "cohesive_energy_eV_per_atom": 2.77, "band_gap_eV": 0.98, "gap_is_direct": false, "least_direct_gap_eV": 1.21, "density_g_per_cm3": 6.76, "volume_Å3_per_atom": 37.74, "magnetic_order": "none", "formation_energy_with_spin_orbit_eV_per_atom": -0.29, "band_gap_with_spin_orbit_eV": 0.44, "least_direct_gap_with_spin_orbit_eV": 0.56, "dimensions_of_bonding": 3, "is_polar": false, "nearest_neighbours_Å": {"Bi–Te": 3.06, "Rb–Te": 4.03}, "neighbours": {"Rb": "10 Te (4 at 4.03, 2 at 4.24 and 4 at 4.31 Å)", "Bi1 and Bi3": "6 Te at 3.07 to 3.21 Å [BiTe₆ octahedron, angles 85 to 96°]", "Bi2": "6 Te at 3.06 to 3.26 Å [BiTe₆ octahedron, angles 83 to 98°]", "Te1": "4 Bi (2 at 3.10, 1 at 3.15 and 1 at 3.19 Å) and 1 Rb at 4.24 Å", "Te2": "5 Bi (1 at 3.12, 2 at 3.21 and 2 at 3.26 Å)", "Te3 and Te4": "3 Bi at 3.06 to 3.14 Å and 2 Rb at 4.03 to 4.31 Å"}, "lowest_mixture_of_other_formulas": [{"formula": "RbBi3Te5", "space_group": "C2/m", "share_of_atoms": 0.643, "formation_energy_eV_per_atom": -0.476, "structure_is_by_analogy": true}, {"formula": "Bi2Te3", "space_group": "R-3m", "share_of_atoms": 0.357, "formation_energy_eV_per_atom": -0.268, "structure_is_from": "the Materials Project"}], "energy_above_that_mixture_meV_per_atom": 34}, "notes_on_the_results": {"notes": ["Through its 6 Te, Bi1 shares edges with 6 Bi, and corners with 4 Bi (Bi–Te–Bi 131°). Through its 6 Te, Bi2 shares a face with 1 Bi, edges with 6 Bi, and corners with 4 Bi (Bi–Te–Bi 126 to 135°). Through its 6 Te, Bi3 shares a face with 1 Bi, edges with 4 Bi, and corners with 6 Bi (Bi–Te–Bi 126 to 135°). That count leaves out Rb.", "No moments survive from a start with parallel spins.", "The band gap is indirect, from a point near k = (0.14, 0.17, −0.11) to the zone-boundary point k = (1, 0, −0.5). The least direct gap lies at a point near k = (0, 0, 0.17). Here k is in the reciprocal axes of the conventional cell."], "on_the_method": {"known_error": "On compounds with a large volume per atom in our tests, it missed measured formation enthalpies by 0.06 eV per atom and volumes by 1.7% on average. Its competing phases and elements may have used any of our builds. Put on one zero, their energies agreed within 0.13 meV per atom in nine of ten, but about one magnetic run in fifty ended in another state."}}, "run_times": {"relaxation_and_ground_state": ["The learned potential PET-MAD, first guess at the structure, which DFT may not use (14 atoms): 12 s on 4 vCPUs (Intel Xeon).", "r²SCAN+rVV10 single point (14 atoms, 25 k-points, spin-polarised): 9 s on 16 vCPUs (AMD EPYC).", "r²SCAN+rVV10 single point (14 atoms, 15 k-points): 20 s on 4 vCPUs (Intel Xeon).", "r²SCAN+rVV10 relaxation, 2 runs (14 atoms): 10 s (25 k-points, 8 steps) and 22 s (96 k-points, 4 steps) on 16 vCPUs.", "r²SCAN+rVV10 single point with band energies, 3 runs (14 atoms, 25 k-points): from 8 s (bands at 30 k-points) to 12 s (bands at 38 k-points) on 16 vCPUs (AMD EPYC), summing to 29 s.", "r²SCAN+rVV10+SOC single point with band energies, 2 runs (14 atoms, 15 k-points): 14 s (with a search for the band edges over many further k-points) and 24 s (bands at 11 k-points) on 16 vCPUs.", "Together these used 31 vCPU-minutes."]}}